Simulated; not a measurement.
{"material": "amorphous SiO₂/largely crystalline HfO₂ with an oxide layer of Ta", "family": "dipole layers between amorphous silica and largely crystalline hafnia", "design": {"dopant": "Ta", "codopant": null, "share": 50}, "added_cations_1e14_per_cm2": {"Ta": 7.26}, "method": "Learned potentials made this structure. NEP89 quenched the two films, and PET-MAD relaxed them, and then, with every mass set to 25 u, melted the middle of the stack at 5000 K, held it at 3200 K for 4.5 ps, cooled it to 1400 K in 9 ps and then to 100 K, and relaxed it. r²SCAN at 500 eV (PAW, Γ point, dipole correction) then relaxed it for up to 12 steps, towards 0.12 eV/Å. Atoms tagged 0 stayed where the potentials put them, and those tagged 2 moved as one body. The undoped stacks' and crystalline oxides' values were calculated beforehand in the DFT code, with the same PAW files. A threshold shift is the vacuum step of a blank, which is the same stack with a layer of HfO₂, less this stack's.", "check_against_measurements": "This method missed its check: for six elements, differences between mean shifts were 0.32 V off, where 0.25 was allowed and predicting no change gives 0.44. That supports a large change's direction, and not its size. The other quantities are unchecked.", "limits": "There is no silicon channel, gate metal or fixed charge, and the layer was put at the interface by hand. The potentials have no explicit long-range electrostatics. PET-MAD's energies favour large dipoles more than r²SCAN's do, so it probably exaggerates differences between layers. The slab's free faces can set its gap. The melt's height is fixed by an assumed volume for each oxide, which the added thickness mostly repeats.", "note": "This is one small glass. Its step scatters from glass to glass by 0.6 to 1.2 V, depending on the layer, so only the mean of many is a prediction. A state's shares are as the DFT code divides it among the atoms, and another division would give other shares.", "zero_of_the_shifts": "The blank only adds HfO₂ to HfO₂, which should shift nothing, yet its vacuum step lies 0.26 ± 0.05 V from that of the stack with no layer, for an unknown cause. So the zero of these shifts is unsure by about that much, and those from the blank were mostly more negative than the measured ones. This layer's mean shift is negative from the blank and positive from the stack with no layer, so the calculation doesn't show which way it moves a threshold.", "threshold_shift_of_all_cells_V": {"mean": -0.119, "standard_error": 0.067, "cells": 127, "mean_from_the_stack_with_no_layer": 0.142}, "r2SCAN": {"vacuum_step_hafnia_less_silica_eV": -1.621, "slab_gap_eV": 4.093, "highest_filled_state_shares": {"Si": 0.0, "O": 0.95, "Hf": 0.03, "Ta": 0.02}, "lowest_empty_state_shares": {"Si": 0.0, "O": 0.34, "Hf": 0.08, "Ta": 0.58}, "threshold_shift_V": 0.354, "largest_force_left_eV_per_angstrom": 0.093, "dopants": {"Ta": {"effective_coordination_number": 5.18, "oxygen_bond_angstrom": 1.95, "share_of_its_oxygens_on_Si": 0.13, "share_of_its_oxygens_on_Hf": 0.58}}, "Si_O_Si_bridges": 46, "oxygens_on_one_Si": 4, "O_O_bonds": 0}, "structure_from_the_learned_potentials": {"cell_angstrom": [10.5, 10.5, 30.0], "elements": "Si O Si O O O O O O Si O O Si O O O Si O O O Si O O O Si O O O O O Si O Si Si Si Si Si Si O O O O O Si Si O O O Si O O Si O Si Si O O Si O Si O O O O Si O O O O O Si O O O O Hf O O O O Hf O O Hf O Hf Hf O O O O O Hf O Hf O Hf O Hf Hf Hf O Hf O Hf O Hf O Hf O O Hf O O Hf O Hf O O O O O O Hf Hf Hf Hf O O O O Hf O O O O O O O O O Hf O O Ta O O O Ta O O O O O O O O Ta O O O Ta Ta Ta O O Ta O Ta O O O", "tags": "1101011001111011100000001111101011110001110010010010100110011011100100011222211212221212111121121112121222112221121122111211122112222222111122121111111111111111111111111111", "positions_angstrom": [[8.669, 2.845, 11.841], [8.153, 2.139, 13.23], [9.562, 9.841, 6.654], [8.86, 2.57, 16.635], [8.583, 8.67, 6.046], [10.252, 2.764, 11.99], [2.017, 1.728, 12.234], [3.155, 3.699, 8.209], [9.185, 4.072, 5.95], [3.126, 5.364, 11.6], [2.381, 0.063, 10.16], [0.027, 9.24, 12.131], [7.786, 8.118, 9.853], [2.905, 9.26, 7.942], [3.952, 8.446, 10.279], [5.861, 3.25, 10.252], [2.621, 9.071, 9.552], [1.441, 1.63, 7.645], [7.373, 2.01, 6.129], [2.531, 6.176, 7.659], [7.741, 3.559, 6.58], [5.068, 5.57, 7.939], [2.299, 7.861, 5.719], [6.284, 1.317, 8.4], [2.991, 0.603, 11.568], [1.363, 2.909, 9.941], [9.369, 8.457, 9.819], [4.249, 4.282, 11.997], [6.402, 0.175, 12.878], [8.574, 0.166, 7.671], [6.829, 9.225, 12.347], [7.752, 3.458, 8.236], [4.008, 8.298, 11.917], [6.992, 2.509, 9.349], [5.02, 2.921, 11.618], [6.698, 1.538, 13.672], [7.122, 0.737, 7.144], [2.515, 6.272, 6.042], [0.587, 4.054, 7.665], [4.289, 1.522, 11.237], [5.729, 2.665, 13.048], [3.319, 5.619, 10.021], [2.121, 0.061, 5.741], [1.067, 1.28, 6.076], [8.455, 6.015, 11.872], [4.037, 5.784, 5.565], [10.129, 0.573, 5.742], [1.383, 8.122, 10.097], [3.575, 5.255, 8.494], [0.416, 9.106, 7.166], [8.355, 4.423, 11.631], [7.108, 8.424, 6.745], [7.878, 6.147, 13.411], [5.492, 5.781, 6.379], [1.964, 9.177, 6.616], [7.069, 9.283, 10.73], [5.513, 8.254, 12.538], [1.657, 3.068, 8.381], [7.347, 8.009, 8.305], [1.256, 3.007, 11.548], [7.548, 6.738, 10.714], [6.373, 9.893, 6.586], [3.305, 6.842, 12.294], [1.757, 4.524, 11.949], [10.484, 8.115, 10.937], [0.985, 2.749, 5.367], [1.237, 5.369, 5.494], [8.086, 2.08, 10.504], [6.233, 7.219, 6.113], [6.572, 4.59, 6.052], [0.334, 4.105, 6.064], [8.14, 8.767, 13.196], [7.661, 4.27, 20.905], [2.351, 8.18, 22.813], [0.588, 3.247, 24.628], [4.1, 7.066, 23.099], [5.845, 5.66, 22.614], [8.05, 5.197, 16.301], [6.021, 1.601, 18.894], [7.604, 0.44, 24.564], [5.914, 5.622, 20.486], [4.096, 3.251, 24.626], [0.594, 0.438, 24.57], [4.093, 1.816, 23.101], [4.095, 7.547, 17.225], [0.6, 7.064, 23.106], [9.193, 5.657, 20.49], [7.591, 3.249, 24.624], [7.571, 1.535, 20.982], [9.196, 4.19, 18.852], [2.68, 9.699, 18.62], [6.035, 7.225, 19.146], [9.342, 4.399, 24.201], [0.608, 9.48, 20.282], [4.318, 3.001, 18.958], [2.338, 0.403, 22.616], [9.403, 0.067, 20.46], [0.071, 6.103, 17.439], [5.812, 0.235, 20.478], [2.342, 4.398, 24.201], [7.632, 2.923, 19.462], [5.843, 2.931, 22.806], [0.349, 7.897, 18.862], [4.092, 5.69, 24.567], [0.59, 1.813, 23.099], [4.106, 8.499, 24.628], [4.071, 8.178, 19.216], [0.418, 6.809, 20.861], [5.845, 4.4, 24.195], [7.599, 8.499, 24.626], [5.85, 8.183, 22.804], [2.423, 0.284, 20.381], [0.584, 1.451, 20.944], [9.343, 5.659, 22.62], [2.349, 5.628, 20.555], [3.943, 4.412, 20.417], [9.353, 9.652, 24.197], [9.353, 8.181, 22.812], [4.237, 1.609, 20.856], [1.188, 8.24, 16.889], [8.895, 7.18, 19.072], [0.604, 8.496, 24.633], [5.53, 9.622, 18.556], [0.59, 2.739, 19.245], [9.257, 0.611, 16.891], [7.595, 1.815, 23.095], [5.852, 9.648, 24.196], [7.572, 6.729, 21.096], [7.585, 9.565, 20.238], [5.847, 0.406, 22.614], [7.591, 5.692, 24.573], [7.599, 7.066, 23.1], [4.096, 0.44, 24.569], [2.341, 2.927, 22.816], [9.348, 0.406, 22.609], [2.336, 5.655, 22.618], [9.322, 1.543, 19.036], [2.281, 7.054, 19.152], [4.154, 6.867, 20.939], [3.997, 10.206, 16.228], [0.594, 5.688, 24.578], [2.351, 9.649, 24.201], [9.343, 10.4, 15.06], [9.342, 2.934, 22.807], [5.502, 0.643, 16.881], [0.805, 0.644, 17.211], [7.387, 10.412, 17.319], [0.861, 3.458, 17.412], [2.055, 9.939, 16.522], [3.32, 9.727, 12.428], [4.484, 2.15, 17.085], [6.367, 1.247, 15.252], [9.324, 7.555, 15.249], [5.644, 6.029, 15.306], [7.17, 7.865, 16.692], [9.954, 6.698, 11.648], [10.454, 4.92, 15.158], [0.708, 6.607, 15.598], [3.821, 4.649, 17.711], [0.895, 7.603, 14.026], [1.321, 9.895, 14.85], [4.106, 5.933, 16.426], [9.773, 4.245, 16.833], [7.524, 6.562, 15.258], [0.814, 4.315, 20.384], [6.086, 4.164, 18.993], [10.008, 9.0, 13.97], [4.102, 9.572, 20.751], [7.429, 8.577, 18.412], [9.389, 9.426, 18.325], [2.445, 1.985, 19.168], [2.521, 5.963, 15.464]]}, "structure_after_r2SCAN": {"cell_angstrom": [10.5, 10.5, 30.0], "elements": "Si O Si O O O O O O Si O O Si O O O Si O O O Si O O O Si O O O O O Si O Si Si Si Si Si Si O O O O O Si Si O O O Si O O Si O Si Si O O Si O Si O O O O Si O O O O O Si O O O O Hf O O O O Hf O O Hf O Hf Hf O O O O O Hf O Hf O Hf O Hf Hf Hf O Hf O Hf O Hf O Hf O O Hf O O Hf O Hf O O O O O O Hf Hf Hf Hf O O O O Hf O O O O O O O O O Hf O O Ta O O O Ta O O O O O O O O Ta O O O Ta Ta Ta O O Ta O Ta O O O", "tags": "1101011001111011100000001111101011110001110010010010100110011011100100011222211212221212111121121112121222112221121122111211122112222222111122121111111111111111111111111111", "positions_angstrom": [[8.858, 2.802, 11.632], [8.195, 2.322, 13.032], [9.562, 9.841, 6.654], [9.013, 2.785, 16.251], [8.583, 8.67, 6.046], [10.4, 2.595, 11.987], [2.224, 1.77, 12.238], [3.155, 3.699, 8.209], [9.185, 4.072, 5.95], [3.184, 5.379, 11.582], [2.46, 0.092, 10.146], [-0.088, 9.28, 11.894], [7.923, 8.078, 9.783], [2.905, 9.26, 7.942], [4.075, 8.488, 10.228], [6.031, 3.276, 10.283], [2.729, 9.111, 9.536], [1.441, 1.63, 7.645], [7.373, 2.01, 6.129], [2.531, 6.176, 7.659], [7.741, 3.559, 6.58], [5.068, 5.57, 7.939], [2.299, 7.861, 5.719], [6.284, 1.317, 8.4], [3.135, 0.632, 11.518], [1.42, 2.917, 9.949], [9.495, 8.395, 9.594], [4.332, 4.308, 11.924], [6.622, 0.2, 12.731], [8.574, 0.166, 7.671], [6.943, 9.18, 12.342], [7.752, 3.458, 8.236], [4.106, 8.314, 11.86], [7.06, 2.47, 9.328], [5.09, 2.938, 11.562], [6.833, 1.596, 13.488], [7.122, 0.737, 7.144], [2.515, 6.272, 6.042], [0.587, 4.054, 7.665], [4.413, 1.537, 11.094], [5.702, 2.629, 13.018], [3.305, 5.639, 10.005], [2.121, 0.061, 5.741], [1.067, 1.28, 6.076], [8.737, 5.911, 11.593], [4.037, 5.784, 5.565], [10.129, 0.573, 5.742], [1.525, 8.143, 10.056], [3.575, 5.255, 8.494], [0.416, 9.106, 7.166], [8.723, 4.356, 11.209], [7.108, 8.424, 6.745], [8.245, 5.983, 13.131], [5.492, 5.781, 6.379], [1.964, 9.177, 6.616], [7.307, 9.209, 10.76], [5.599, 8.264, 12.489], [1.657, 3.068, 8.381], [7.347, 8.009, 8.305], [1.378, 2.994, 11.557], [7.729, 6.662, 10.562], [6.373, 9.893, 6.586], [3.42, 6.861, 12.238], [1.836, 4.519, 11.973], [10.579, 8.113, 10.748], [0.985, 2.749, 5.367], [1.237, 5.369, 5.494], [8.227, 1.962, 10.371], [6.233, 7.219, 6.113], [6.572, 4.59, 6.052], [0.334, 4.105, 6.064], [8.082, 8.584, 13.351], [7.919, 4.413, 20.457], [2.6, 8.312, 22.343], [0.838, 3.379, 24.158], [4.349, 7.198, 22.63], [6.095, 5.792, 22.144], [8.372, 5.559, 15.943], [6.252, 1.749, 18.452], [7.854, 0.572, 24.095], [6.167, 5.765, 20.02], [4.345, 3.383, 24.156], [0.844, 0.57, 24.101], [4.343, 1.947, 22.631], [4.36, 7.643, 16.797], [0.849, 7.196, 22.636], [9.445, 5.803, 20.019], [7.841, 3.381, 24.154], [7.813, 1.682, 20.521], [9.428, 4.368, 18.412], [2.947, 9.876, 18.158], [6.281, 7.366, 18.702], [9.592, 4.531, 23.731], [0.886, 9.631, 19.842], [4.565, 3.133, 18.503], [2.588, 0.535, 22.146], [9.666, 0.206, 20.001], [0.428, 6.246, 17.052], [6.061, 0.374, 20.039], [2.591, 4.53, 23.731], [7.882, 3.076, 19.011], [6.093, 3.063, 22.336], [0.612, 8.042, 18.399], [4.342, 5.822, 24.097], [0.839, 1.945, 22.629], [4.356, 8.63, 24.158], [4.326, 8.295, 18.772], [0.66, 6.96, 20.391], [6.094, 4.532, 23.725], [7.849, 8.631, 24.156], [6.1, 8.315, 22.334], [2.664, 0.436, 19.937], [0.82, 1.592, 20.485], [9.592, 5.791, 22.15], [2.585, 5.772, 20.093], [4.16, 4.568, 19.921], [9.602, 9.783, 23.727], [9.603, 8.313, 22.343], [4.495, 1.752, 20.414], [1.507, 8.413, 16.476], [9.147, 7.327, 18.591], [0.854, 8.628, 24.163], [5.755, 9.755, 18.136], [0.844, 2.886, 18.759], [9.468, 0.831, 16.519], [7.845, 1.947, 22.625], [6.102, 9.78, 23.726], [7.827, 6.875, 20.624], [7.829, 9.712, 19.821], [6.097, 0.538, 22.144], [7.84, 5.824, 24.103], [7.849, 7.198, 22.63], [4.346, 0.572, 24.1], [2.59, 3.059, 22.346], [9.598, 0.538, 22.14], [2.586, 5.787, 22.148], [9.566, 1.709, 18.606], [2.54, 7.228, 18.721], [4.409, 7.0, 20.484], [4.239, 10.257, 15.774], [0.843, 5.82, 24.108], [2.601, 9.781, 23.732], [9.495, 10.597, 14.7], [9.592, 3.065, 22.338], [5.695, 0.7, 16.577], [1.032, 0.83, 16.848], [7.66, 10.578, 17.043], [1.057, 3.608, 16.946], [2.309, 10.136, 16.156], [3.459, 9.757, 12.373], [4.565, 2.142, 16.718], [6.658, 1.334, 15.068], [9.706, 7.715, 15.005], [5.978, 6.215, 14.857], [7.406, 8.12, 16.259], [10.188, 6.664, 11.412], [10.729, 5.083, 14.743], [1.057, 6.713, 15.216], [4.168, 4.743, 17.202], [1.233, 7.794, 13.69], [1.474, 10.095, 14.492], [4.436, 6.055, 15.954], [9.954, 4.447, 16.398], [7.802, 6.862, 14.773], [1.062, 4.468, 19.901], [6.333, 4.3, 18.564], [10.304, 9.15, 13.783], [4.341, 9.711, 20.3], [7.718, 8.72, 17.994], [9.671, 9.593, 17.922], [2.691, 2.152, 18.763], [2.844, 6.044, 15.005]]}, "run_times": ["melt and quench of 2 cells with the learned potential PET-MAD, 64 runs (172 atoms): 2,169 to 5,211 s each on 4 vCPUs (AMD EPYC, Intel Xeon).", "r²SCAN relaxation, 128 runs (172 atoms): 123 to 933 s each on 16 vCPUs (AMD EPYC, Intel Xeon).", "HSE06 single point, 4 runs (172 atoms): 501 to 856 s each on 16 vCPUs (AMD EPYC, Intel Xeon)."]}